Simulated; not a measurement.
{"formula": "C22H30NiS4", "space_group": "P-1", "property": "orbital make-up of the electronic states", "method": {"name": "r²SCAN+rVV10, with Löwdin's projections of the states", "program": "our DFT code", "known_error": "In our tests on 61 crystals, our DFT code and VASP agreed within 0.05 eV on a centre and 1 point on a share nine times in ten, but another choice of orbitals often changes a share by 10 to 60% of itself, and typically moves a centre by 0.1 eV, or by 0.3 for an early metal's d and 0.7 for a metal's p."}, "notes": ["Our DFT code projects the states on free atoms' orbitals, made orthogonal by Löwdin's method, and our own script averages over energy, so counts and shares are approximate.", "A shell's centre is the mean energy of the middle 80% of its filled states, over all its element's atoms, and its marks are the means around their 10% and 90% points. Its count includes its share of the bonds, so a formally empty shell has one too.", "Energies are from the valence-band top, and states are counted down to −12 eV, or −17 for C 2p and S 3p. A shell may have gaps between its marks, so its centre is a mean and needn't be a level. Weight in a distant band can pull a mark far out, and the centre too.", "The shares of the highest filled and the lowest empty state are means over any states that are degenerate with them. Those within 0.3 eV can differ, since a flatter band nearby can outweigh that state.", "The rest of the states lies in shells that aren't named, such as most elements' outer s, or in no orbital, as between the atoms. Most metals' empty p shells aren't projected on, so their neighbours' counts and shares take in part of that weight."], "caution": "The crystal's structure or ground state is in some doubt; see the notes after the results.", "structure": {"cell": {"a": 7.017, "b": 8.255, "c": 10.366, "alpha": 70.78, "beta": 73.83, "gamma": 90.14}, "sites": [["Ni", "1a", 0, 0, 0], ["C", "2i", 0.0625, 0.4076, 0.8586], ["C", "2i", 0.1382, 0.6423, 0.1552], ["C", "2i", 0.1775, 0.5136, 0.2866], ["C", "2i", 0.2078, 0.8671, 0.4585], ["C", "2i", 0.2449, 0.8162, 0.5902], ["C", "2i", 0.3102, 0.6636, 0.0218], ["C", "2i", 0.3265, 0.9333, 0.1906], ["C", "2i", 0.3552, 0.8661, 0.3366], ["C", "2i", 0.429, 0.7614, 0.6016], ["C", "2i", 0.4245, 0.2415, 0.5193], ["C", "2i", 0.4613, 0.1893, 0.6512], ["H", "2i", 0.0547, 0.5267, 0.8837], ["H", "2i", 0.0547, 0.4965, 0.3833], ["H", "2i", 0.0636, 0.9077, 0.4496], ["H", "2i", 0.1309, 0.8194, 0.6847], ["H", "2i", 0.1779, 0.4332, 0.7564], ["H", "2i", 0.1921, 0.3889, 0.271], ["H", "2i", 0.2882, 0.7625, 0.9284], ["H", "2i", 0.3157, 0.5533, 0.3019], ["H", "2i", 0.28, 0.2825, 0.5122], ["H", "2i", 0.3174, 0.5403, 0.0033], ["H", "2i", 0.3214, 0.0731, 0.1563], ["H", "2i", 0.3468, 0.1889, 0.7465], ["H", "2i", 0.4529, 0.6953, 0.0355], ["H", "2i", 0.4489, 0.906, 0.1116], ["H", "2i", 0.4576, 0.7214, 0.7046], ["S", "2i", 0.09, 0.8518, 0.1826], ["S", "2i", 0.131, 0.24, -0.0011]], "relaxed_in": "r²SCAN+rVV10", "starting_structure": "a measured one from the Crystallography Open Database"}, "values": {"filled_shells": {"Ni 3d": {"electrons_per_atom": 8.8, "centre_eV": -1.59, "lower_mark_eV": -3.9, "upper_mark_eV": -0.3}, "C 2p": {"electrons_per_atom": 3.2, "centre_eV": null, "lower_mark_eV": null, "upper_mark_eV": -2.8}, "H 1s": {"electrons_per_atom": 0.7, "centre_eV": -6.35, "lower_mark_eV": -9.8, "upper_mark_eV": -4.1}, "S 3p": {"electrons_per_atom": 4.3, "centre_eV": -3.73, "lower_mark_eV": -8.3, "upper_mark_eV": -1.1}}, "shares_within_0.3_eV_of_the_valence_band_top_percent": {"Ni 3d": 50, "S 3p": 44, "C 2p": 2, "H 1s": 2, "the rest": 2}, "shares_within_0.3_eV_of_the_conduction_band_bottom_percent": {"S 3p": 44, "Ni 3d": 40, "C 2p": 6, "H 1s": 2, "the rest": 8}, "shares_of_the_highest_filled_state_percent": {"Ni 3d": 48, "S 3p": 47, "C 2p": 2, "H 1s": 2, "the rest": 2}, "shares_of_the_lowest_empty_state_percent": {"Ni 3d": 41, "S 3p": 41, "C 2p": 7, "H 1s": 3, "the rest": 9}}, "ground_state": {"method": "r²SCAN+rVV10", "program": "our DFT code", "energy_above_hull_meV_per_atom": 106, "magnetic_order": "none"}, "notes_on_the_results": {"notes": ["Part of C 2p lies far down, among the s bands, which pull its lower mark down to −11.9 eV, and can pull its centre too, which comes out at −6.34 eV, so neither is given as a value.", "The remaining notes are on the crystal's structure and ground state.", "In our tests on crystals of molecules, so narrow a gap in r²SCAN+rVV10 was typically 40 to 50% narrower than HSE06's."]}, "run_times": {"this_property": ["Our DFT code, r²SCAN+rVV10 single point with density of states (57 atoms, 48 k-points, 378-point k-mesh for the density of states): 98 s on 16 vCPUs (AMD EPYC)."]}}